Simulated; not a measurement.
{"formula": "ScHf7Zr2", "space_group": "Cmmm", "property": "Bader charges", "method": {"name": "r²SCAN, with Bader's analysis of the density", "program": "our DFT code", "known_error": "In our tests on over 100 crystals, our DFT code's and VASP's mean charges of an element differed by 0.01 e in the median, and by about 0.3 e at most, in perchlorates, where our DFT code's match a calculation with all the electrons."}, "notes": ["Sites are numbered by element in the order of the structure's list, and are given only where an element's atoms differ by 0.05 e or more.", "A Bader charge is not an oxidation state: in a salt it's usually smaller, and in an alloy it also counts how the atoms share the space.", "Our own script averages the atoms' charges, and gives any maximum of the density on a bond between two like atoms of a non-metal or metalloid to those atoms.", "Electrons between the atoms, as in an electride, count as an atom's unless the density has a maximum there.", "The values leave out spin–orbit coupling."], "structure": {"cell": {"a": 4.897, "b": 14.803, "c": 6.212}, "sites": [["Sc", "2a", 0, 0, 0], ["Hf", "2d", 0, 0, 0.5], ["Hf", "4i", 0, 0.2047, 0], ["Hf", "8n", 0, 0.3954, 0.2531], ["Zr", "4j", 0, 0.1998, 0.5]], "relaxed_in": "r²SCAN", "starting_structure": "a calculated one from the Alexandria database"}, "values": {"mean_charges_e": {"Sc": 1.26, "Hf": -0.15, "Zr": -0.09}, "charges_of_unlike_sites_e": {"Hf1": -0.15, "Hf2": -0.66, "Hf3": 0.1}, "mean_basin_volumes_Å3": {"Sc": 13.0, "Hf": 24.0, "Zr": 22.1}}, "ground_state": {"method": "r²SCAN", "program": "our DFT code", "energy_above_hull_meV_per_atom": 73, "magnetic_order": "none"}, "run_times": {"this_property": ["Our DFT code, r²SCAN single point with Bader charges (10 atoms, 420 k-points): 94 s on 4 vCPUs (Intel Xeon)."]}}